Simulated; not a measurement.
{"formula": "CdBr2", "space_group": "P6_3mc", "property": "spin–orbit splittings at the band edges", "method": {"name": "r²SCAN with spin–orbit coupling", "program": "dft", "known_error": "In our tests on 11 semiconductors with no atom heavier than tellurium, r²SCAN's split-off energies were typically 5% under the measured ones (in Carrier and Wei, arXiv:cond-mat/0403409), while its gaps are usually too narrow, and its spin splittings have had only one test against measurement (Sakano et al., arXiv:1205.3005)."}, "notes": ["The bands, and so the gap, were made self-consistent with spin–orbit coupling, with no atom moved.", "The remaining notes are on the crystal's structure and ground state.", "The gap of a halide in r²SCAN+rVV10 is typically 25 to 35% too narrow, by our tests."], "values": {"r²SCAN_gap_without_the_coupling_eV": 3.5, "r²SCAN_gap_with_the_coupling_eV": 3.35, "valence_top_at": "Γ", "conduction_bottom_at": "Γ", "valence_spin_splitting_meV": 0, "valence_spin_splitting_coefficient_α_eV_Å": "under 0.05", "conduction_spin_splitting_meV": 0, "conduction_spin_splitting_coefficient_α_eV_Å": "under 0.05"}, "measured": ["Measured on CdBr2 (R-3m): band gap 4.5 eV.", "Measured on CdBr2 (R-3m): band gap 4.47 eV.", "Measured on CdBr2 (R-3m): optical gap 4.96 eV (lowest exciton absorption band)."], "structure": {"cell": {"a": 3.98, "c": 12.567}, "sites": [["Cd", "2b", "1/3", "2/3", 0], ["Br", "2a", 0, 0, 0.1246], ["Br", "2b", "1/3", "2/3", 0.3753]], "relaxed_in": "r²SCAN+rVV10", "starting_structure": "a calculated one from the Materials Project"}, "ground_state": {"method": "r²SCAN+rVV10", "program": "dft", "energy_above_hull_meV_per_atom": 0, "magnetic_order": "none"}, "notes_on_the_results": {"notes": ["Without the coupling, neither edge is a threefold level that lies clear of the other bands, so no split-off energy is given.", "Spins at the valence edge: the band's two branches lie within 1 meV of each other. Near Γ they have no splitting that is linear in k, or one with a coefficient under 0.05 eV Å.", "Spins at the conduction edge: the band's two branches lie within 1 meV of each other. Near Γ they have no splitting that is linear in k, or one with a coefficient under 0.05 eV Å. The fit gives about 0.006, which is too small to be resolved here."]}, "run_times": {"this_property": ["r²SCAN single point, 2 runs (6 atoms): 6 s (72 k-points) and 8 s (300 k-points) on 4 vCPUs (AMD EPYC).", "r²SCAN single point with band energies, 2 runs (6 atoms, 72 k-points): 6 s (bands at 13 k-points) and 11 s (bands at 64 k-points) on 4 vCPUs (AMD EPYC).", "r²SCAN+SOC single point with band energies (6 atoms, 72 k-points, with a search for the band edges over many further k-points): 12 s on 16 vCPUs (AMD EPYC).", "Together these used 5.3 vCPU-minutes."]}}